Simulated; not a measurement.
{"formula": "Ba3Pt7Sn2", "space_group": "R-3m", "property": "electric field gradients and quadrupole couplings", "method": {"name": "r²SCAN", "program": "dft", "known_error": "These runs use's own PAW data, which differ from the ground state's."}, "notes": ["The gradients are for atoms at rest. Vzz is the tensor's principal value of largest size. A coupling is the size of eQVzz/h, for the isotope's tabulated quadrupole moment Q (Stone, IAEA, INDC(NDS)-0833, 2021). A site's number counts its element's sites in the structure's order.", "Spin–orbit coupling is left out, which can move the gradients at and beside Pt and Sn. In our tests it moved some heavy elements' by next to nothing, and Bi's in Bi₂Se₃ by over half."], "caution": "Some of these results are doubtful; see the notes after them.", "structure": {"cell": {"a": 5.86, "c": 26.443}, "sites": [["Ba", "3a", 0, 0, 0], ["Ba", "6c", 0, 0, 0.1424], ["Pt", "3b", 0, 0, 0.5], ["Pt", "18h", 0.1607, 0.8393, 0.4131], ["Sn", "6c", 0, 0, 0.3293]], "relaxed_in": "r²SCAN", "starting_structure": "a calculated one from the Alexandria database"}, "values": {"sites": {"Ba1": {"Vzz_1e21_V_per_m2": 8.22, "asymmetry": 0.0, "isotope": "137Ba", "quadrupole_coupling_size_MHz": 46.9, "highest_NQR_line_MHz": 23.5}, "Ba2": {"Vzz_1e21_V_per_m2": -0.7, "asymmetry": 0.0, "isotope": "137Ba", "quadrupole_coupling_size_MHz": 4.01, "highest_NQR_line_MHz": 2.0}, "Pt1": {"Vzz_1e21_V_per_m2": -24.8, "asymmetry": 0.0, "Vzz_axis": "along c"}, "Pt2": {"Vzz_1e21_V_per_m2": -14.1, "asymmetry": 0.58, "Vzz_axis": "at 25° to its shortest bond (to Sn)"}, "Sn": {"Vzz_1e21_V_per_m2": -12.3, "asymmetry": 0.0}}}, "ground_state": {"method": "r²SCAN", "program": "dft", "energy_above_hull_meV_per_atom": 75, "magnetic_order": "none"}, "notes_on_the_results": {"notes": ["At Pt2, a coarser mesh of k-points changes the gradient by 5%.", "By Löwdin's projections in the DFT code, Pt1's d orbitals hold 9.06 electrons, and dxy + dx²−y² − (dxz + dyz)/2 − dz² is +0.13, with z along the axis of Vzz; Pt2's d orbitals hold 9.07 electrons, and dxy + dx²−y² − (dxz + dyz)/2 − dz² is +0.13, with z along the axis of Vzz. These counts move charge from anions to cations, so they compare only between sites with like neighbours, and to about 0.03 electron. A positive imbalance makes Vzz more positive, but uneven p orbitals, which aren't counted, often outweigh it.", "The gradient at Pt1 and Pt2 is what is left of large parts that cancel.", "At Ba1, Ba2 and Sn, a coarser mesh of k-points may change the gradient by up to a quarter, or by 0.04 × 10²¹ V/m² where it is small.", "We haven't compared a gradient at Pt1 and Pt2 with measurement, so the known error doesn't cover it."]}, "run_times": {"this_property": ["r²SCAN single point with electric field gradients (12 atoms, 864 k-points): 1.8 min on 4 vCPUs (Intel Xeon).", "r²SCAN single point with electric field gradients on a coarser k-mesh as a check (12 atoms, 392 k-points): 41 s on 4 vCPUs (Intel Xeon).", "r²SCAN single point (12 atoms, 392 k-points): 62 s on 4 vCPUs (Intel Xeon).", "Together these used 14 vCPU-minutes."]}}